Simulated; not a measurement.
{"formula": "Hf5Te4", "space_group": "I4/m", "property": "vacancy", "of": {"defect": "Hf vacancy", "site": ["Hf", "8h", 0.3106, 0.3691, 0], "charge": 0}, "method": {"name": "r²SCAN supercell, relaxed in a fixed cell", "program": "dft", "known_error": "In 25 pure metals the vacancy's energy was 0.3 eV from the measured one on average and up to 1.1 eV off; no alloy or metallic compound was checked, and of magnetic compounds only two oxides, whose O vacancies were 0.3 and 0.9 eV too high."}, "notes": ["It is in a supercell of 54 atoms that repeats every 10.7 Å.", "Its cell was run without spin, so no moment was looked for.", "In the compound the chemical potential of Hf is at most its element's, and wherever it is lower, the vacancy costs less by as much.", "An element's sites are numbered in the order in which the structure lists them.", "The values leave out spin–orbit coupling."], "structure": {"cell": {"a": 10.708, "c": 3.802}, "sites": [["Hf", "2a", 0, 0, 0], ["Hf", "8h", 0.3106, 0.3691, 0], ["Te", "8h", 0.0524, 0.2836, 0]], "relaxed_in": "r²SCAN", "starting_structure": "a calculated one from the Materials Project"}, "values": {"formation_energy_with_its_atom_put_in_its_element_eV": 0.96, "the_same_with_no_atom_moved_eV": 1.22, "element_as": "hcp Hf (space group P6_3/mmc)", "change_of_net_moment_muB": null}, "ground_state": {"method": "r²SCAN", "program": "dft", "energy_above_hull_meV_per_atom": 27, "magnetic_order": "none"}, "notes_on_the_results": {"notes": ["Of the sites that DFT relaxed, the cheapest is Hf2.", "Relaxing moves the nearest atoms: 5 Te by 0.04 to 0.15 Å inwards; 4 Hf by 0.04 Å outwards on average.", "A learned potential (PET-OMat) gave DFT its first guesses, and found no other low minimum by pushing the atoms around this vacancy. Also relaxed: Hf1, 0.62 eV higher (its largest move is Hf's 0.08 Å). That comparison is only on the relaxation's coarser k-points."]}, "run_times": {"this_property": ["The learned potential PET-OMat, relaxations of a supercell with a vacancy (53 atoms, 2 defect positions): 29 s on 16 vCPUs (AMD EPYC).", "r²SCAN relaxation in a fixed cell, 3 runs (3×3×3 k-mesh): from 4 s (53 atoms, 5 steps) to 7 s (53 atoms, 4 steps) on one H100 GPU, summing to 17 s.", "r²SCAN single point, 3 runs: from 7 s (9 atoms, 648 k-points) to 1.7 min (53 atoms, 3×3×3 k-mesh) on 16 vCPUs, summing to 2.5 min.", "r²SCAN single point (9 atoms, 162 k-points): 9 s on 4 vCPUs (AMD EPYC).", "r²SCAN single point (53 atoms, 108 k-points): 9 s on one H100 GPU.", "Together these used 48 vCPU-minutes and 27 s of an H100.", "Its runs, timed or not, include those on the perfect crystal, but not any shared ones behind its element's energy."]}}